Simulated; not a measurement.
{"material": "amorphous SiO₂/largely crystalline HfO₂ with an oxide layer of 75% Ta and 25% Cs", "family": "dipole layers between amorphous silica and largely crystalline hafnia", "design": {"dopant": "Ta", "codopant": "Cs", "share": 25}, "added_cations_1e14_per_cm2": {"Cs": 1.81, "Ta": 5.44}, "method": "Learned potentials made this structure. NEP89 quenched the two films, and PET-MAD relaxed them, and then, with every mass set to 25 u, melted the middle of the stack at 5000 K, held it at 3200 K for 4.5 ps, cooled it to 1400 K in 9 ps and then to 100 K, and relaxed it. r²SCAN at 500 eV (PAW, Γ point, dipole correction) then relaxed it for up to 12 steps, towards 0.12 eV/Å. Atoms tagged 0 stayed where the potentials put them, and those tagged 2 moved as one body. The undoped stacks' and crystalline oxides' values were calculated beforehand in the DFT code, with the same PAW files. A threshold shift is the vacuum step of a blank, which is the same stack with a layer of HfO₂, less this stack's.", "check_against_measurements": "This method missed its check: for six elements, differences between mean shifts were 0.32 V off, where 0.25 was allowed and predicting no change gives 0.44. That supports a large change's direction, and not its size. The other quantities are unchecked. No measured shift was compared for Cs.", "limits": "There is no silicon channel, gate metal or fixed charge, and the layer was put at the interface by hand. The potentials have no explicit long-range electrostatics. PET-MAD's energies favour large dipoles more than r²SCAN's do, so it probably exaggerates differences between layers. The slab's free faces can set its gap. The melt's height is fixed by an assumed volume for each oxide, which the added thickness mostly repeats.", "note": "This is one small glass. Its step scatters from glass to glass by 0.6 to 1.2 V, depending on the layer, so only the mean of many is a prediction. A state's shares are as the DFT code divides it among the atoms, and another division would give other shares.", "zero_of_the_shifts": "The blank only adds HfO₂ to HfO₂, which should shift nothing, yet its vacuum step lies 0.26 ± 0.05 V from that of the stack with no layer, for an unknown cause. So the zero of these shifts is unsure by about that much, and those from the blank were mostly more negative than the measured ones.", "threshold_shift_of_all_cells_V": {"mean": -0.837, "standard_error": 0.093, "cells": 128, "mean_from_the_stack_with_no_layer": -0.572}, "r2SCAN": {"vacuum_step_hafnia_less_silica_eV": -1.806, "slab_gap_eV": 4.238, "highest_filled_state_shares": {"O": 0.95, "Si": 0.0, "Hf": 0.04, "Ta": 0.01, "Cs": 0.0}, "lowest_empty_state_shares": {"O": 0.38, "Si": 0.0, "Hf": 0.12, "Ta": 0.49, "Cs": 0.0}, "threshold_shift_V": 0.161, "largest_force_left_eV_per_angstrom": 0.091, "dopants": {"Cs": {"effective_coordination_number": 5.36, "oxygen_bond_angstrom": 3.126, "share_of_its_oxygens_on_Si": 0.33, "share_of_its_oxygens_on_Hf": 0.25}, "Ta": {"effective_coordination_number": 4.2, "oxygen_bond_angstrom": 1.885, "share_of_its_oxygens_on_Si": 0.14, "share_of_its_oxygens_on_Hf": 0.43}}, "Si_O_Si_bridges": 47, "oxygens_on_one_Si": 3, "O_O_bonds": 0}, "structure_from_the_learned_potentials": {"cell_angstrom": [10.5, 10.5, 30.0], "elements": "O O O O O O Si Si Si O O O Si O Si Si Si Si O O O O O Si O O O Si O O Si O O O Si O O O Si O O Si O O O O O Si Si O Si O O O O O Si O O Si O Si O Si Si Si O O Si O O O O Hf Hf O Hf Hf O O Hf O O O Hf O O O O O O O Hf O Hf O O O O O Hf Hf O O O Hf Hf Hf O Hf O Hf O O O Hf O Hf O O O O O Hf O O O O O Hf O O Hf O Hf O O O Hf O O Hf Hf O Ta O Ta Ta Ta O O O O O O O Cs Ta Ta O O O O O O O O Cs", "tags": "110011000000110100011000011101011011011011000001000010111000010101010111122221121222212121222121212221222112111121121212212111122212111111112212111111111111111111111111", "positions_angstrom": [[0.887, 5.044, 12.0], [3.003, 5.351, 10.473], [2.245, 6.961, 5.969], [9.739, 0.756, 5.182], [0.657, 1.092, 11.065], [7.387, 10.204, 9.901], [4.377, 3.445, 6.75], [8.325, 4.834, 6.531], [2.793, 5.748, 6.897], [3.972, 4.904, 6.118], [1.731, 2.239, 8.821], [9.006, 8.667, 5.51], [5.012, 0.244, 12.236], [3.947, 9.56, 12.556], [6.05, 4.673, 8.759], [7.817, 0.277, 11.363], [5.438, 9.182, 6.587], [8.047, 7.608, 6.307], [8.058, 1.578, 6.953], [2.259, 2.978, 11.245], [3.508, 7.838, 10.582], [2.16, 9.079, 7.72], [0.265, 2.458, 6.759], [9.608, 6.411, 8.542], [4.755, 3.789, 8.311], [6.94, 3.941, 9.915], [2.751, 7.31, 13.108], [0.275, 10.047, 11.238], [3.973, 8.956, 5.911], [8.692, 4.375, 11.901], [6.451, 1.424, 6.831], [7.928, 1.924, 11.339], [3.654, 4.353, 12.778], [10.213, 9.863, 7.39], [10.046, 4.766, 11.069], [10.399, 3.468, 10.162], [1.187, 9.284, 5.312], [5.44, 6.016, 9.52], [4.782, 3.209, 13.128], [9.506, 5.06, 7.643], [9.616, 6.009, 10.112], [2.451, 4.499, 11.704], [5.422, 9.258, 8.23], [1.712, 4.614, 7.369], [3.032, 2.526, 6.637], [6.487, 8.022, 6.18], [5.645, 2.652, 6.119], [3.866, 6.481, 9.725], [9.346, 2.083, 6.093], [3.34, 6.514, 8.21], [2.411, 8.58, 6.184], [6.914, 4.845, 7.378], [5.116, 0.338, 14.375], [8.411, 7.38, 7.916], [0.276, 9.413, 9.784], [9.247, 10.104, 11.828], [1.122, 2.404, 10.29], [0.404, 7.352, 8.313], [8.251, 6.157, 5.594], [1.647, 2.975, 7.391], [6.047, 0.08, 6.027], [2.911, 8.485, 11.984], [5.942, 1.275, 8.364], [7.4, 3.469, 11.4], [10.173, 9.781, 5.768], [5.873, 10.434, 9.285], [8.738, 3.546, 5.609], [4.908, 0.146, 10.54], [0.667, 8.96, 8.333], [6.252, 3.685, 12.537], [1.42, 9.187, 11.989], [4.52, 1.793, 12.408], [3.907, 8.969, 19.155], [2.066, 4.403, 23.285], [9.064, 4.397, 23.291], [0.315, 0.261, 22.994], [0.32, 6.986, 24.387], [7.316, 7.936, 20.7], [5.596, 9.349, 21.152], [7.318, 5.512, 23.006], [8.925, 10.422, 19.057], [7.318, 0.263, 23.0], [5.569, 5.843, 24.818], [0.299, 2.983, 22.802], [3.816, 1.733, 24.386], [9.089, 6.811, 21.037], [2.065, 0.593, 24.804], [0.125, 4.035, 19.232], [5.563, 3.031, 24.771], [0.313, 9.651, 19.416], [2.075, 8.286, 24.75], [3.834, 8.235, 22.798], [0.311, 1.735, 24.386], [0.162, 6.618, 19.04], [3.825, 6.988, 24.386], [4.704, 3.077, 14.758], [9.07, 8.284, 24.764], [8.971, 4.105, 21.202], [2.071, 5.846, 24.81], [2.058, 3.033, 24.752], [5.57, 9.648, 23.282], [0.238, 8.039, 20.691], [9.066, 0.588, 24.811], [3.819, 0.263, 22.992], [5.575, 8.285, 24.761], [7.302, 2.614, 20.749], [5.596, 0.03, 19.496], [5.569, 4.397, 23.294], [4.492, 3.716, 18.966], [3.896, 2.722, 20.523], [2.155, 4.086, 20.957], [5.563, 5.39, 19.408], [5.561, 0.588, 24.809], [2.667, 7.312, 17.116], [2.204, 9.336, 21.121], [7.314, 1.734, 24.393], [5.674, 4.132, 21.142], [9.066, 9.647, 23.284], [1.792, 1.59, 20.366], [9.073, 5.841, 24.815], [3.824, 2.984, 22.805], [9.438, 1.56, 17.802], [3.822, 5.51, 23.001], [2.237, 10.401, 19.348], [5.213, 10.14, 17.214], [3.297, 5.467, 15.214], [7.15, 1.288, 19.0], [9.057, 3.031, 24.769], [7.312, 2.981, 22.808], [2.068, 9.652, 23.278], [9.146, 1.556, 20.556], [0.316, 5.509, 23.0], [3.718, 7.721, 20.807], [2.023, 9.998, 17.368], [0.251, 2.762, 20.735], [7.402, 6.42, 19.184], [6.816, 2.002, 16.272], [8.954, 9.35, 21.082], [1.824, 5.356, 19.245], [5.576, 6.815, 20.923], [0.314, 8.234, 22.801], [7.322, 6.988, 24.393], [9.072, 5.394, 19.585], [7.324, 8.232, 22.803], [2.91, 3.656, 15.944], [6.638, 10.446, 12.421], [4.259, 8.263, 17.28], [2.676, 7.172, 15.02], [5.106, 1.161, 15.934], [4.149, 8.317, 15.334], [1.875, 6.837, 20.903], [0.326, 0.159, 15.067], [8.678, 4.225, 16.793], [3.898, 1.083, 19.243], [7.444, 3.854, 19.095], [3.701, 6.168, 19.431], [9.494, 2.411, 14.166], [0.518, 9.465, 16.322], [8.029, 2.73, 17.539], [3.495, 1.902, 16.579], [7.246, 9.219, 19.115], [1.522, 3.295, 14.961], [2.215, 4.429, 17.521], [5.432, 6.932, 17.606], [9.382, 9.403, 17.261], [5.599, 1.543, 20.98], [0.886, 7.856, 15.292], [7.891, 7.063, 15.966]]}, "structure_after_r2SCAN": {"cell_angstrom": [10.5, 10.5, 30.0], "elements": "O O O O O O Si Si Si O O O Si O Si Si Si Si O O O O O Si O O O Si O O Si O O O Si O O O Si O O Si O O O O O Si Si O Si O O O O O Si O O Si O Si O Si Si Si O O Si O O O O Hf Hf O Hf Hf O O Hf O O O Hf O O O O O O O Hf O Hf O O O O O Hf Hf O O O Hf Hf Hf O Hf O Hf O O O Hf O Hf O O O O O Hf O O O O O Hf O O Hf O Hf O O O Hf O O Hf Hf O Ta O Ta Ta Ta O O O O O O O Cs Ta Ta O O O O O O O O Cs", "tags": "110011000000110100011000011101011011011011000001000010111000010101010111122221121222212121222121212221222112111121121212212111122212111111112212111111111111111111111111", "positions_angstrom": [[0.928, 5.032, 12.006], [3.031, 5.359, 10.476], [2.245, 6.961, 5.969], [9.739, 0.756, 5.182], [0.727, 1.076, 11.098], [7.435, 10.212, 9.857], [4.377, 3.445, 6.75], [8.325, 4.834, 6.531], [2.793, 5.748, 6.897], [3.972, 4.904, 6.118], [1.731, 2.239, 8.821], [9.006, 8.667, 5.51], [5.084, 0.233, 12.28], [3.963, 9.584, 12.562], [6.05, 4.673, 8.759], [7.864, 0.266, 11.324], [5.438, 9.182, 6.587], [8.047, 7.608, 6.307], [8.058, 1.578, 6.953], [2.3, 2.978, 11.24], [3.552, 7.85, 10.567], [2.16, 9.079, 7.72], [0.265, 2.458, 6.759], [9.608, 6.411, 8.542], [4.755, 3.789, 8.311], [6.98, 3.936, 9.884], [2.9, 7.291, 13.093], [0.326, 10.03, 11.245], [3.973, 8.956, 5.911], [8.74, 4.369, 11.884], [6.451, 1.424, 6.831], [7.959, 1.915, 11.328], [3.71, 4.326, 12.765], [10.213, 9.863, 7.39], [10.095, 4.761, 11.06], [10.434, 3.449, 10.176], [1.187, 9.284, 5.312], [5.455, 6.013, 9.522], [4.877, 3.215, 13.075], [9.506, 5.06, 7.643], [9.653, 6.004, 10.111], [2.498, 4.495, 11.703], [5.422, 9.258, 8.23], [1.712, 4.614, 7.369], [3.032, 2.526, 6.637], [6.487, 8.022, 6.18], [5.645, 2.652, 6.119], [3.887, 6.489, 9.717], [9.346, 2.083, 6.093], [3.34, 6.514, 8.21], [2.411, 8.58, 6.184], [6.914, 4.845, 7.378], [5.229, 0.343, 14.267], [8.411, 7.38, 7.916], [0.308, 9.436, 9.779], [9.289, 10.095, 11.81], [1.161, 2.388, 10.3], [0.404, 7.352, 8.313], [8.251, 6.157, 5.594], [1.647, 2.975, 7.391], [6.047, 0.08, 6.027], [2.968, 8.479, 11.977], [5.942, 1.275, 8.364], [7.454, 3.467, 11.362], [10.173, 9.781, 5.768], [5.898, 10.429, 9.282], [8.738, 3.546, 5.609], [4.97, 0.114, 10.564], [0.667, 8.96, 8.333], [6.32, 3.737, 12.493], [1.454, 9.131, 11.977], [4.615, 1.806, 12.354], [4.351, 8.897, 19.009], [2.51, 4.288, 23.201], [9.508, 4.282, 23.207], [0.759, 0.147, 22.91], [0.764, 6.872, 24.303], [7.759, 7.835, 20.624], [5.993, 9.24, 21.068], [7.762, 5.397, 22.923], [9.33, 10.331, 18.966], [7.762, 0.148, 22.916], [6.013, 5.728, 24.734], [0.743, 2.868, 22.719], [4.26, 1.619, 24.302], [9.538, 6.724, 20.98], [2.509, 0.479, 24.72], [0.569, 3.963, 19.184], [6.007, 2.916, 24.687], [0.728, 9.542, 19.306], [2.519, 8.172, 24.666], [4.278, 8.121, 22.714], [0.755, 1.62, 24.302], [0.614, 6.542, 18.992], [4.269, 6.874, 24.302], [4.914, 3.064, 14.706], [9.514, 8.169, 24.68], [9.395, 4.007, 21.125], [2.515, 5.732, 24.726], [2.502, 2.918, 24.669], [6.014, 9.533, 23.198], [0.69, 7.959, 20.604], [9.51, 0.474, 24.727], [4.263, 0.148, 22.908], [6.019, 8.17, 24.677], [7.733, 2.533, 20.65], [6.018, -0.051, 19.428], [6.013, 4.283, 23.21], [4.941, 3.63, 18.896], [4.342, 2.629, 20.442], [2.606, 3.978, 20.91], [5.998, 5.325, 19.312], [6.005, 0.473, 24.725], [3.13, 7.364, 17.063], [2.642, 9.256, 21.007], [7.758, 1.62, 24.309], [6.133, 4.033, 21.049], [9.51, 9.533, 23.2], [2.181, 1.495, 20.214], [9.517, 5.726, 24.731], [4.268, 2.869, 22.721], [9.839, 1.466, 17.692], [4.266, 5.396, 22.918], [2.652, 10.323, 19.201], [5.618, 10.082, 17.073], [3.474, 5.392, 15.151], [7.558, 1.21, 18.902], [9.501, 2.917, 24.685], [7.756, 2.866, 22.724], [2.512, 9.537, 23.194], [9.572, 1.469, 20.455], [0.76, 5.394, 22.917], [4.174, 7.667, 20.702], [2.309, 10.097, 17.227], [0.674, 2.662, 20.655], [7.853, 6.333, 19.127], [7.134, 1.933, 16.165], [9.393, 9.253, 20.998], [2.265, 5.282, 19.248], [6.016, 6.72, 20.84], [0.758, 8.119, 22.717], [7.766, 6.873, 24.309], [9.521, 5.318, 19.536], [7.768, 8.118, 22.719], [3.196, 3.569, 15.928], [6.713, 10.386, 12.391], [4.809, 8.161, 17.141], [3.014, 7.134, 15.008], [5.41, 1.126, 15.85], [4.636, 8.132, 15.214], [2.336, 6.758, 20.854], [0.544, 0.031, 14.884], [9.084, 4.065, 16.577], [4.327, 0.992, 19.187], [7.931, 3.767, 18.975], [4.146, 6.11, 19.338], [9.814, 2.331, 13.995], [0.811, 9.466, 16.24], [8.424, 2.627, 17.404], [3.876, 1.863, 16.622], [7.65, 9.135, 19.06], [1.773, 3.121, 15.042], [2.632, 4.397, 17.513], [5.921, 6.777, 17.491], [9.682, 9.328, 17.177], [6.046, 1.442, 20.908], [1.227, 7.801, 15.349], [8.421, 6.828, 15.592]]}, "run_times": ["melt and quench of 2 cells with the learned potential PET-MAD, 64 runs (168 atoms): 2,110 to 6,771 s each on 4 vCPUs (AMD EPYC, Intel Xeon).", "r²SCAN relaxation, 128 runs (168 atoms): 144 to 1,174 s each on 16 vCPUs (AMD EPYC, Intel Xeon).", "HSE06 single point, 4 runs (168 atoms): 467 to 1,101 s each on 16 vCPUs (AMD EPYC)."]}